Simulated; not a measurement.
{"formula": "KLiIBr", "space_group": "P3m1", "property": "refractive index and optical absorption", "method": {"name": "r²SCAN+rVV10 by independent particles, moved to HSE06's gap, without excitons, local fields, phonons or spin–orbit coupling", "program": "dft", "known_error": "In our tests on 54 crystals with direct gaps over 1.2 eV, it missed the refractive index measured below the gap by 3% on average, while Abbe numbers were about a quarter too high, and absorption near the edge was often only half the measured."}, "notes": ["If p, d or f levels of I form a band edge, spin–orbit coupling mixes them, which can shrink the spread between polarisations.", "The onsets rest on HSE06's gap, which is too narrow in such halides, and leave out excitons, which lower a real edge and so take back part of that error. In our tests on five, that gap lay from 1.5 eV under the measured edge of absorption to 0.3 above it.", "The remaining notes are on the crystal's structure and ground state.", "The gap of a halide in r²SCAN+rVV10 is typically 25 to 35% too narrow, by our tests.", "With spin–orbit coupling a gap in r²SCAN+rVV10 is usually too narrow, so it needn't be nearer the real one than the gap without."], "caution": "Some of these results are doubtful; see the notes after them.", "structure": {"cell": {"a": 4.628, "c": 7.521}, "sites": [["K", "1a", 0, 0, 0], ["Li", "1b", "1/3", "2/3", 0.4662], ["I", "1c", "2/3", "1/3", 0.32], ["Br", "1b", "1/3", "2/3", 0.7846]], "relaxed_in": "r²SCAN+rVV10", "starting_structure": "a calculated one from the Alexandria database"}, "values": {"refractive_index_at_long_wavelengths": 1.69, "electronic_permittivity": 2.85, "refractive_index_at_589_nm": 1.72, "refractive_index_at_589_nm_by_polarisation": {"across c": 1.73, "along c": 1.71}, "birefringence_at_long_wavelengths": 0.016, "birefringence_at_589_nm": 0.019, "abbe_number": 31, "onset_of_direct_absorption_at_1_per_μm_eV": 5.42, "onset_above_band_gap_eV": 0.02, "onset_of_direct_absorption_at_10_per_μm_eV": 6.08, "direct_absorption_at_589_nm_per_μm": 0, "efficiency_of_an_ideal_solar_cell_0.5_μm_thick_by_direct_absorption_percent": 0.0}, "ground_state": {"method": "r²SCAN+rVV10", "program": "dft", "energy_above_hull_meV_per_atom": 77, "magnetic_order": "none"}, "notes_on_the_results": {"notes": ["Every transition is moved up by 0.52 eV, which makes the least direct gap 5.40 eV, as in HSE06. That is also its band gap.", "The transition across r²SCAN+rVV10's least direct gap, at Γ, is allowed: its Kane energy 2|p|²/m is 5.74 eV, as a mean over polarisations (8.6 across c and 0.00 along c). That is summed over the 2 transitions within about 0.03 eV of the lowest. Another strong transition lies only 0.15 eV higher, and isn't counted.", "Some polarisation reaches 1 per μm at 5.41 eV, and at 5.56 eV all of them do, a spread of 0.15 eV. By axis, it is first reached at 5.41 eV across c and 5.56 eV along c.", "Up to 12 eV, the mean ε₂, smoothed by 0.1 eV, has peaks of 5.6 at 7.8 eV and 4.7 at 9.4 eV.", "Spin–orbit coupling, which is left out, narrows the least direct gap by 0.30 eV, and may move the onsets by as much."]}, "run_times": {"this_property": ["HSE06 single point with band energies (4 atoms, 48 k-points, bands at 4 k-points): 12 s on 16 vCPUs (Intel Xeon).", "r²SCAN+rVV10 single point with independent-particle optics (4 atoms, 144 k-points, 43 bands, k·p interpolation between the k-points): 45 s on 4 vCPUs (Intel Xeon).", "r²SCAN+rVV10 single point with independent-particle optics (4 atoms, 144 k-points, 1 k-point for the optics, 14 empty bands): 17 s on 4 vCPUs (Intel Xeon).", "Together these used 7.3 vCPU-minutes."]}}